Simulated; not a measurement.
{"formula": "SnGeOF2", "space_group": "C2/m", "property": "refractive index and optical absorption", "method": {"name": "r²SCAN+rVV10 by independent particles, moved to HSE06's gap, without excitons, local fields, phonons or spin–orbit coupling", "program": "dft", "known_error": "In our tests on 54 crystals with direct gaps over 1.2 eV, it missed the refractive index measured below the gap by 3% on average, while Abbe numbers were about a quarter too high, and absorption near the edge was often only half the measured."}, "notes": ["Local fields would lower the index and the absorption most for light polarised perpendicular to its chains.", "The onsets share the error of HSE06's gap. In our tests on 31 oxides and halides of Zn, Cd, Ga, In, Ge, Sn or Sb, HSE06's gap was nearly always narrower than the measured one, by 0.55 eV on average.", "Coordinates of k are in the reciprocal axes of the conventional cell.", "The remaining notes are on the crystal's structure and ground state.", "The gap in r²SCAN+rVV10 is typically 20 to 30% too narrow, by our tests."], "values": {"refractive_index_at_long_wavelengths": 1.99, "electronic_permittivity": 3.97, "refractive_index_at_589_nm": 2.07, "refractive_index_at_589_nm_by_polarisation": {"at 22° from a": 1.99, "along b": 2.06, "at 32° from c": 2.17}, "birefringence_at_long_wavelengths": 0.14, "birefringence_at_589_nm": 0.176, "abbe_number": 16, "onset_of_direct_absorption_at_1_per_μm_eV": 3.87, "onset_above_band_gap_eV": 0.15, "onset_of_direct_absorption_at_10_per_μm_eV": 4.38, "direct_absorption_at_589_nm_per_μm": 0, "efficiency_of_an_ideal_solar_cell_0.5_μm_thick_by_direct_absorption_percent": 0.1}, "structure": {"cell": {"a": 8.972, "b": 7.93, "c": 4.856, "beta": 99.46}, "sites": [["Sn", "4g", 0, 0.2106, 0], ["Ge", "4i", 0.2717, 0, 0.5016], ["O", "4i", 0.1117, 0, 0.2104], ["F", "8j", 0.1771, 0.1693, 0.6989]], "relaxed_in": "r²SCAN+rVV10", "starting_structure": "a calculated one, made by putting other elements into a structure from the Materials Project or the Crystallography Open Database and relaxing it with the learned potential PET-OMat"}, "ground_state": {"method": "r²SCAN+rVV10", "program": "dft", "energy_above_hull_meV_per_atom": 82, "magnetic_order": "none"}, "notes_on_the_results": {"notes": ["Every transition is moved up by 0.59 eV, which makes the least direct gap 3.87 eV, as in HSE06. The band gap in HSE06 is 3.72 eV, and without phonons nothing is absorbed between the two.", "The transition across r²SCAN+rVV10's least direct gap, at a point near k = (0, 0.27, 0), is allowed: its Kane energy 2|p|²/m is 1.92 eV, as a mean over polarisations.", "Some polarisation reaches 1 per μm at 3.87 eV, and at 4.32 eV all of them do, a spread of 0.45 eV. The first polarisation lies perpendicular to the ab plane and the last along b, 90° apart.", "Up to 11 eV, the mean ε₂, smoothed, has a peak of 8.4 at 5.2 eV."]}, "run_times": {"this_property": ["HSE06 single point with band energies (10 atoms, 32 k-points, bands at 3 k-points): 15 s on 16 vCPUs (AMD EPYC).", "r²SCAN+rVV10 single point with independent-particle optics, 2 runs (10 atoms, 108 k-points): 18 s (1 k-point for the optics, 18 empty bands) and 6.9 min (35 empty bands) on 4 vCPUs (AMD EPYC).", "Together these used 33 vCPU-minutes."]}}